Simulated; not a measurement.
{"formula": "BaV2F7", "space_group": "P2_1/c", "property": "electric field gradients and quadrupole couplings", "method": {"name": "r²SCAN+U (U = 1 eV on V)", "program": "dft", "known_error": "In our tests on 74 crystals, none a known magnet or with a U, 83 quadrupole couplings lay typically 10% from the measured ones, but small ones can be far off, and in four salts with nearly degenerate d orbitals Fe's Mössbauer splittings were mostly 1.6 to 3 times too large."}, "notes": ["The gradients are for atoms at rest. Vzz is the tensor's principal value of largest size. A coupling is the size of eQVzz/h, for the isotope's tabulated quadrupole moment Q (Stone, IAEA, INDC(NDS)-0833, 2021). A site's number counts its element's sites in the structure's order.", "The gradients are those of the magnetic state, whose order, uneven filling of the orbitals or slight distortion can give a site a gradient or an asymmetry that the structure's symmetry forbids. Where it makes a site's atoms differ, the largest is given. An NQR line leaves out the hyperfine field of that order, which would split it.", "The remaining notes are on the crystal's structure and ground state.", "In our tests on five chlorides and bromides, the gap in r²SCAN with a U was up to 1.5 eV too narrow. We have tested no fluoride, whose gap may be several eV too narrow.", "r²SCAN+U can choose the wrong magnetic order, or give one to a crystal that really has none."], "caution": "The crystal's structure or ground state is in some doubt; see the notes after the results.", "values": {"sites": {"Ba": {"Vzz_1e21_V_per_m2": 7.46, "asymmetry": 0.28, "isotope": "137Ba", "quadrupole_coupling_size_MHz": 42.6, "highest_NQR_line_MHz": 21.6}, "V1": {"Vzz_1e21_V_per_m2": -1.17, "asymmetry": 0.46, "Vzz_axis": "at 85° to its shortest bond (to F)", "isotope": "51V", "quadrupole_coupling_size_MHz": 1.48, "highest_NQR_line_MHz": 0.309}, "V2": {"Vzz_1e21_V_per_m2": -7.64, "asymmetry": 0.19, "Vzz_axis": "towards a neighbouring F", "isotope": "51V", "quadrupole_coupling_size_MHz": 9.6, "highest_NQR_line_MHz": 2.05}, "F1": {"Vzz_1e21_V_per_m2": 5.54, "asymmetry": 0.46}, "F2": {"Vzz_1e21_V_per_m2": 5.96, "asymmetry": 0.39}, "F3": {"Vzz_1e21_V_per_m2": -4.95, "asymmetry": 0.57}, "F4": {"Vzz_1e21_V_per_m2": 4.02, "asymmetry": 0.63}, "F5": {"Vzz_1e21_V_per_m2": 6.25, "asymmetry": 0.1}, "F6": {"Vzz_1e21_V_per_m2": 5.35, "asymmetry": 0.64}, "F7": {"Vzz_1e21_V_per_m2": 6.38, "asymmetry": 0.63}}}, "structure": {"cell": {"a": 5.52, "b": 10.979, "c": 9.029, "beta": 94.79}, "sites": [["Ba", "4e", 0.2279, 0.1657, 0.0355], ["V", "4e", 0.1747, 0.5652, 0.1202], ["V", "4e", 0.3143, 0.619, 0.7396], ["F", "4e", 0.0098, 0.5138, 0.7176], ["F", "4e", 0.1153, 0.7342, 0.211], ["F", "4e", 0.1443, 0.0958, 0.5057], ["F", "4e", 0.296, 0.5944, 0.526], ["F", "4e", 0.3409, 0.6447, 0.9525], ["F", "4e", 0.3866, 0.2137, 0.7738], ["F", "4e", 0.4988, 0.5313, 0.2409]], "relaxed_in": "r²SCAN+U (U = 1 eV on V)", "starting_structure": "a guess, made by putting other elements into another crystal's structure, and relaxing or resizing it with learned potentials"}, "ground_state": {"method": "r²SCAN+U", "program": "dft", "energy_above_hull_meV_per_atom": 0, "magnetic_order": "ferromagnetic", "kind_of_order_is_decided_in_this_method": false}, "notes_on_the_results": {"notes": ["By Löwdin's projections, V1's d orbitals hold 3.39 electrons, and dxy + dx²−y² − (dxz + dyz)/2 − dz² is −0.07, with z along the axis of Vzz; V2's d orbitals hold 3.17 electrons, and dxy + dx²−y² − (dxz + dyz)/2 − dz² is −0.58, with z along the axis of Vzz. These counts move charge from anions to cations, so they compare only between sites with like neighbours, and to about 0.03 electron. A positive imbalance makes Vzz more positive, but uneven p orbitals, which aren't counted, often outweigh it.", "The remaining notes are on the crystal's structure and ground state.", "The magnetic order is undecided, since the lowest states are too close to rank with confidence.", "The gap depends on the order: in r²SCAN+U and on the same k-points, another state, with opposed spins and no net moment, has a gap that is 0.09 eV wider.", "The electrons with a U may settle in several states, and this is the lowest that a search found in this cell."]}, "run_times": {"this_property": ["r²SCAN+U single point with electric field gradients (40 atoms, 72 k-points, spin-polarised): 2.5 min on 16 vCPUs (Intel Xeon).", "r²SCAN+U single point (40 atoms, 72 k-points, spin-polarised): 1.7 min on 16 vCPUs (AMD EPYC).", "Together these used 67 vCPU-minutes."]}}